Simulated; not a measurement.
{"formula": "K3GaTe3", "space_group": "P2_1/c", "property": "surface energy and band edges", "of": {"face": "(1 0 0)", "termination": "KTe, with K at 0.16 Å beneath it as cut"}, "method": {"name": "r²SCAN+rVV10 on a slab, with HSE06 for the band edges that are marked so", "program": "dft", "known_error": "In our tests on ten faces, ionisation energies were on average 0.4 eV off in HSE06 and 0.8 in r²SCAN, and up to 1.1 and 1.7 too low (MgO), and seven faces' affinities 0.3 and 0.4 eV off on average, and up to 0.9 and 1.2; the surface energy is untested."}, "notes": ["The cut breaks 7.9 K–Te (3.43 to 3.55 Å) bonds per nm², for the two new faces together.", "The slab is bare and stoichiometric. A learned potential (PET-OMat) chose its cut and starting positions, from which r²SCAN+rVV10 relaxed it, with its middle held. A reconstruction may have been missed.", "The remaining notes are on the crystal's structure and ground state.", "The gap in r²SCAN+rVV10 is typically 20 to 30% too narrow, by our tests.", "With spin–orbit coupling a gap in r²SCAN+rVV10 is usually too narrow, so it needn't be nearer the real one than the gap without."], "caution": "The crystal's structure or ground state is in some doubt; see the notes after the results.", "structure": {"cell": {"a": 8.566, "b": 13.507, "c": 11.19, "beta": 127.26}, "sites": [["K", "4e", 0.1214, 0.1876, 0.4106], ["K", "4e", 0.3357, 0.5948, 0.1012], ["K", "4e", 0.3585, 0.6117, 0.5241], ["Ga", "4e", 0.066, 0.5659, 0.6664], ["Te", "4e", 0.1354, 0.0596, 0.7309], ["Te", "4e", 0.1656, 0.1116, 0.13], ["Te", "4e", 0.3604, 0.6888, 0.8177]], "relaxed_in": "r²SCAN+rVV10", "starting_structure": "a calculated one from the Materials Project", "slab": {"atoms": 84, "thickness_A": 20.5, "surface_cell": {"a": 11.19, "b": 13.51, "gamma": 90.0}}}, "values": {"surface_energy_J_per_m2": 0.22, "ionisation_energy_eV": 4.18, "electron_affinity_eV": 2.34, "ionisation_energy_hse06_eV": 4.44, "electron_affinity_hse06_eV": 2.11, "gap_at_face_eV": 1.84, "tensile_surface_stress_averaged_over_directions_N_per_m": 0.2, "outer_atoms_move_out_from_slab_middle_A": {"Te": -0.04, "K": 0.04}}, "ground_state": {"method": "r²SCAN+rVV10", "program": "dft", "energy_above_hull_meV_per_atom": 5, "magnetic_order": "none"}, "notes_on_the_results": {"notes": ["The values leave out spin–orbit coupling, which takes the crystal's gap from 1.84 to 1.71 eV, and can move both band edges.", "The remaining notes are on the crystal's structure and ground state.", "The crystal lies 5 meV per atom above another structure of this formula, one from Alexandria in space group Cmce.", "The ground state's band edges weren't searched for again with spin–orbit coupling, so its gap with that may be too wide."]}, "run_times": {"this_property": ["The learned potential PET-OMat, first guess at the structure, which DFT may not use (28 atoms): 13 s on 4 vCPUs (Intel Xeon).", "The learned potential PET-OMat, screening and relaxations of candidate slabs, 4 runs: from 67 s (at most 128 atoms, 1 face) to 16 min (at most 128 atoms, 13 faces) on 16 vCPUs (AMD EPYC), summing to 27 min.", "r²SCAN+rVV10 relaxation in a fixed cell, 8 runs (cell with vacuum): from 27 s (28 atoms, 4 k-points, 6 steps) to 2.1 min (84 atoms, 4 k-points, 5 steps) on 16 vCPUs (Intel Xeon), summing to 8.8 min.", "r²SCAN+rVV10 single point, 13 runs: from 15 s (28 atoms, 24 k-points) to 2.4 min (84 atoms, 6 k-points, cell with vacuum) on 16 vCPUs, summing to 10 min.", "r²SCAN+rVV10 single point (28 atoms, 4 k-points, cell with vacuum): 63 s on 4 vCPUs (Intel Xeon).", "r²SCAN+rVV10 single point with band energies, 4 runs: from 18 s (28 atoms, 12 k-points, bands at 1 k-point) to 4.4 min (84 atoms, 6 k-points, bands at 17 k-points, cell with vacuum) on 16 vCPUs (Intel Xeon), summing to 12 min.", "r²SCAN+rVV10 single point with band energies (28 atoms, 8 k-points, bands at 1 k-point): 52 s on 4 vCPUs (Intel Xeon).", "HSE06 single point with band energies (28 atoms, 6 k-points, bands at 1 k-point): 19 s on 32 vCPUs (Intel Xeon).", "HSE06 single point, 3 runs (cell with vacuum): from 2.0 min (28 atoms, 4 k-points) to 4.2 min (56 atoms, 2 k-points) on 16 vCPUs (Intel Xeon), summing to 8.5 min.", "Together these used 18 vCPU-hours.", "These runs were for 5 cuts of its faces together."]}}